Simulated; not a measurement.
{"material": "amorphous SiO₂/largely crystalline HfO₂ with an oxide layer of 75% La and 25% B", "family": "dipole layers between amorphous silica and largely crystalline hafnia", "design": {"dopant": "B", "codopant": "La", "share": 75}, "added_cations_1e14_per_cm2": {"B": 1.81, "La": 5.44}, "method": "Learned potentials made this structure. NEP89 quenched the two films, and PET-MAD relaxed them, and then, with every mass set to 25 u, melted the middle of the stack at 5000 K, held it at 3200 K for 4.5 ps, cooled it to 1400 K in 9 ps and then to 100 K, and relaxed it. r²SCAN at 500 eV (PAW, Γ point, dipole correction) then relaxed it for up to 12 steps, towards 0.12 eV/Å. Atoms tagged 0 stayed where the potentials put them, and those tagged 2 moved as one body. The undoped stacks' and crystalline oxides' values were calculated beforehand in the DFT code, with the same PAW files. A threshold shift is the vacuum step of a blank, which is the same stack with a layer of HfO₂, less this stack's.", "check_against_measurements": "This method missed its check: for six elements, differences between mean shifts were 0.32 V off, where 0.25 was allowed and predicting no change gives 0.44. That supports a large change's direction, and not its size. The other quantities are unchecked.", "limits": "There is no silicon channel, gate metal or fixed charge, and the layer was put at the interface by hand. The potentials have no explicit long-range electrostatics. PET-MAD's energies favour large dipoles more than r²SCAN's do, so it probably exaggerates differences between layers. The slab's free faces can set its gap. The melt's height is fixed by an assumed volume for each oxide, which the added thickness mostly repeats.", "note": "This is one small glass. Its step scatters from glass to glass by 0.6 to 1.2 V, depending on the layer, so only the mean of many is a prediction. A state's shares are as the DFT code divides it among the atoms, and another division would give other shares.", "zero_of_the_shifts": "The blank only adds HfO₂ to HfO₂, which should shift nothing, yet its vacuum step lies 0.26 ± 0.05 V from that of the stack with no layer, for an unknown cause. So the zero of these shifts is unsure by about that much, and those from the blank were mostly more negative than the measured ones.", "threshold_shift_of_all_cells_V": {"mean": -0.609, "standard_error": 0.068, "cells": 127, "mean_from_the_stack_with_no_layer": -0.345}, "r2SCAN": {"vacuum_step_hafnia_less_silica_eV": -0.127, "slab_gap_eV": 4.425, "highest_filled_state_shares": {"O": 0.95, "Si": 0.0, "Hf": 0.05, "B": 0.0, "La": 0.0}, "lowest_empty_state_shares": {"O": 0.71, "Si": 0.28, "Hf": 0.0, "B": 0.0, "La": 0.01}, "threshold_shift_V": -0.841, "largest_force_left_eV_per_angstrom": 0.068, "dopants": {"B": {"effective_coordination_number": 2.97, "oxygen_bond_angstrom": 1.37, "share_of_its_oxygens_on_Si": 0.33, "share_of_its_oxygens_on_Hf": 0.5}, "La": {"effective_coordination_number": 5.75, "oxygen_bond_angstrom": 2.454, "share_of_its_oxygens_on_Si": 0.41, "share_of_its_oxygens_on_Hf": 0.67}}, "Si_O_Si_bridges": 42, "oxygens_on_one_Si": 11, "O_O_bonds": 0}, "structure_from_the_learned_potentials": {"cell_angstrom": [10.5, 10.5, 29.0], "elements": "O O O Si O O Si O O Si Si Si O O Si Si O Si O Si O Si Si Si O O Si O Si O O O Si Si O O Si O O Si O O Si O O O O O O O O O O Si O Si Si O O Si O O O O O O O O Si O O O O Hf Hf O O O O O O O O Hf Hf O O Hf O O O Hf O O O O Hf Hf O O O O Hf O Hf O O O Hf O Hf Hf O O O O O Hf Hf Hf O O O Hf Hf O O Hf O Hf O O O Hf O Hf O O O O Hf O Hf O B La O La O O La O O O La O O B O O O O La La", "tags": "01101111001111000100001000001101110101111011110100001100111001111000101021211221222121121211111111222211122221221211122112212211122222112112221111111111111111111111", "positions_angstrom": [[9.99, 1.163, 5.23], [7.501, 4.074, 10.33], [7.035, 5.334, 13.28], [6.334, 0.602, 7.02], [10.309, 8.498, 9.204], [9.452, 7.415, 14.086], [0.28, 4.8, 11.09], [1.841, 1.994, 9.514], [8.33, 4.993, 7.722], [7.31, 4.896, 8.987], [0.868, 2.992, 8.752], [5.872, 7.659, 9.554], [8.872, 10.392, 10.357], [0.59, 3.854, 12.369], [10.016, 8.405, 7.611], [2.273, 7.023, 6.84], [2.165, 5.665, 5.942], [10.268, 7.159, 12.742], [5.89, 4.426, 8.306], [10.462, 2.546, 6.019], [2.137, 4.033, 8.011], [7.879, 7.685, 5.797], [8.079, 1.729, 15.129], [8.198, 4.75, 6.106], [9.816, 9.944, 7.11], [5.176, 10.099, 6.468], [4.969, 8.501, 6.69], [7.59, 0.715, 6.001], [2.712, 6.069, 13.575], [6.876, 6.452, 9.315], [8.616, 7.689, 7.234], [4.028, 4.65, 10.102], [1.995, 3.318, 13.012], [10.208, 9.444, 10.532], [2.608, 6.528, 8.365], [9.811, 5.956, 11.672], [9.007, 10.452, 5.785], [2.159, 3.008, 14.57], [2.997, 4.642, 12.788], [7.307, 10.277, 9.941], [1.004, 10.412, 10.746], [3.49, 7.952, 6.245], [5.02, 7.924, 12.326], [10.189, 8.517, 11.836], [10.431, 3.838, 9.766], [4.863, 9.535, 12.461], [8.546, 9.016, 5.033], [5.154, 3.841, 14.462], [6.987, 0.029, 8.385], [0.841, 7.789, 6.889], [8.214, 6.169, 5.263], [1.482, 3.083, 5.658], [6.838, 8.776, 10.215], [4.927, 0.46, 11.655], [6.249, 7.796, 5.952], [5.566, 3.624, 6.907], [2.807, 5.328, 9.438], [6.903, 6.657, 15.165], [2.199, 1.942, 12.147], [2.477, 4.132, 6.426], [10.492, 2.224, 7.602], [6.318, 0.722, 10.818], [4.932, 1.622, 12.742], [3.645, 0.45, 10.64], [4.832, 7.391, 10.806], [5.664, 2.043, 7.22], [4.088, 3.887, 6.279], [4.992, 8.235, 8.279], [2.146, 1.05, 10.796], [6.736, 4.058, 5.859], [1.575, 5.547, 10.448], [9.41, 3.754, 5.676], [3.5, 0.391, 21.953], [3.498, 0.3, 19.79], [2.087, 5.648, 22.438], [9.613, 2.083, 15.606], [5.21, 0.668, 18.715], [8.708, 2.149, 23.918], [8.71, 9.145, 23.919], [2.28, 5.677, 20.232], [0.972, 0.398, 22.153], [6.223, 3.899, 22.153], [0.65, 9.149, 23.965], [6.271, 9.183, 18.646], [10.004, 0.397, 23.545], [5.32, 3.482, 19.084], [7.561, 2.753, 13.987], [2.088, 9.148, 22.438], [3.012, 4.407, 17.848], [8.709, 5.649, 23.92], [10.014, 2.132, 19.606], [8.986, 3.83, 19.901], [7.519, 2.085, 20.3], [7.787, 0.288, 18.302], [7.571, 5.686, 20.321], [6.453, 7.654, 13.024], [3.612, 7.375, 19.79], [8.979, 0.449, 19.902], [8.751, 7.392, 21.961], [3.458, 9.145, 23.911], [8.752, 0.393, 21.962], [0.65, 2.149, 23.966], [1.009, 9.042, 18.36], [4.754, 9.094, 20.004], [6.978, 4.441, 15.23], [6.224, 0.4, 22.153], [3.499, 3.895, 21.955], [0.971, 3.898, 22.15], [4.752, 7.398, 23.54], [2.85, 5.807, 15.184], [7.34, 9.149, 22.446], [2.086, 2.149, 22.438], [7.53, 7.376, 18.292], [5.898, 2.148, 23.966], [2.261, 9.086, 20.28], [7.742, 3.957, 18.363], [10.032, 5.508, 19.652], [4.751, 0.397, 23.538], [10.004, 3.897, 23.544], [3.529, 4.026, 19.796], [2.744, 2.175, 20.257], [0.973, 7.397, 22.152], [6.225, 7.399, 22.155], [6.237, 5.547, 18.689], [4.752, 3.897, 23.539], [5.898, 5.647, 23.967], [0.186, 9.808, 16.698], [6.619, 2.121, 18.398], [6.047, 9.27, 16.601], [7.338, 2.149, 22.445], [3.457, 2.146, 23.908], [3.458, 5.649, 23.91], [0.651, 5.647, 23.965], [10.004, 7.397, 23.544], [10.092, 9.257, 19.801], [8.942, 7.351, 19.718], [3.501, 7.393, 21.953], [5.597, 4.894, 16.762], [7.582, 9.102, 20.309], [8.749, 3.896, 21.962], [7.339, 5.648, 22.447], [5.898, 9.15, 23.966], [3.815, 3.966, 15.944], [2.437, 7.598, 18.023], [6.857, 6.584, 13.799], [5.822, 3.756, 11.951], [2.247, 0.196, 18.236], [4.22, 7.84, 16.111], [6.987, 2.237, 16.338], [3.402, 9.849, 15.449], [0.965, 5.566, 17.803], [10.124, 7.505, 17.951], [3.931, 7.141, 13.264], [5.063, 7.336, 18.249], [8.632, 8.584, 15.925], [8.953, 4.391, 15.872], [1.33, 6.766, 13.133], [9.843, 3.393, 16.119], [4.804, 5.698, 20.09], [3.889, 2.064, 16.387], [0.472, 3.486, 16.851], [7.864, 0.162, 14.902], [1.635, 1.117, 16.171], [5.205, 0.659, 15.096]]}, "structure_after_r2SCAN": {"cell_angstrom": [10.5, 10.5, 29.0], "elements": "O O O Si O O Si O O Si Si Si O O Si Si O Si O Si O Si Si Si O O Si O Si O O O Si Si O O Si O O Si O O Si O O O O O O O O O O Si O Si Si O O Si O O O O O O O O Si O O O O Hf Hf O O O O O O O O Hf Hf O O Hf O O O Hf O O O O Hf Hf O O O O Hf O Hf O O O Hf O Hf Hf O O O O O Hf Hf Hf O O O Hf Hf O O Hf O Hf O O O Hf O Hf O O O O Hf O Hf O B La O La O O La O O O La O O B O O O O La La", "tags": "01101111001111000100001000001101110101111011110100001100111001111000101021211221222121121211111111222211122221221211122112212211122222112112221111111111111111111111", "positions_angstrom": [[9.99, 1.163, 5.23], [7.551, 4.035, 10.28], [6.888, 5.293, 13.112], [6.334, 0.602, 7.02], [10.254, 8.482, 9.201], [9.194, 7.299, 13.928], [0.131, 4.814, 10.963], [1.809, 1.996, 9.459], [8.33, 4.993, 7.722], [7.31, 4.896, 8.987], [0.852, 3.011, 8.722], [5.859, 7.635, 9.544], [8.806, 10.42, 10.339], [0.371, 3.828, 12.227], [10.016, 8.405, 7.611], [2.273, 7.023, 6.84], [2.165, 5.665, 5.942], [10.06, 7.132, 12.616], [5.89, 4.426, 8.306], [10.462, 2.546, 6.019], [2.137, 4.033, 8.011], [7.879, 7.685, 5.797], [7.787, 1.633, 14.767], [8.198, 4.75, 6.106], [9.816, 9.944, 7.11], [5.176, 10.099, 6.468], [4.969, 8.501, 6.69], [7.59, 0.715, 6.001], [2.494, 6.026, 13.384], [6.887, 6.454, 9.294], [8.616, 7.689, 7.234], [3.971, 4.605, 10.062], [1.783, 3.307, 12.855], [10.118, 9.451, 10.506], [2.608, 6.528, 8.365], [9.655, 5.986, 11.473], [9.007, 10.452, 5.785], [1.894, 3.015, 14.414], [2.771, 4.615, 12.604], [7.248, 10.269, 9.944], [0.924, 10.391, 10.679], [3.49, 7.952, 6.245], [4.878, 7.856, 12.247], [10.039, 8.547, 11.812], [10.345, 3.854, 9.64], [4.708, 9.466, 12.338], [8.546, 9.016, 5.033], [4.944, 3.814, 14.203], [6.987, 0.029, 8.385], [0.841, 7.789, 6.889], [8.214, 6.169, 5.263], [1.482, 3.083, 5.658], [6.791, 8.765, 10.226], [4.791, 0.391, 11.55], [6.249, 7.796, 5.952], [5.566, 3.624, 6.907], [2.759, 5.311, 9.424], [6.765, 6.522, 15.058], [2.054, 1.916, 12.05], [2.477, 4.132, 6.426], [10.492, 2.224, 7.602], [6.211, 0.704, 10.779], [4.717, 1.539, 12.634], [3.541, 0.393, 10.505], [4.769, 7.322, 10.726], [5.664, 2.043, 7.22], [4.088, 3.887, 6.279], [4.992, 8.235, 8.279], [2.061, 1.018, 10.714], [6.736, 4.058, 5.859], [1.483, 5.52, 10.377], [9.41, 3.754, 5.676], [3.07, 0.264, 21.591], [3.104, 0.184, 19.449], [1.658, 5.521, 22.076], [9.333, 1.928, 15.242], [4.825, 0.543, 18.393], [8.278, 2.023, 23.555], [8.28, 9.018, 23.556], [1.861, 5.555, 19.864], [0.543, 0.272, 21.79], [5.794, 3.773, 21.791], [0.221, 9.022, 23.602], [5.86, 9.069, 18.353], [9.574, 0.271, 23.183], [4.92, 3.366, 18.757], [7.342, 2.707, 13.643], [1.659, 9.021, 22.076], [2.662, 4.349, 17.507], [8.279, 5.523, 23.558], [9.608, 1.994, 19.299], [8.593, 3.697, 19.545], [7.1, 1.96, 19.929], [7.386, 0.16, 17.93], [7.191, 5.556, 19.975], [6.284, 7.618, 12.993], [3.189, 7.239, 19.456], [8.56, 0.323, 19.547], [8.322, 7.266, 21.598], [3.029, 9.019, 23.549], [8.322, 0.267, 21.599], [0.22, 2.022, 23.603], [0.614, 8.922, 18.038], [4.33, 8.973, 19.68], [6.752, 4.352, 15.056], [5.795, 0.274, 21.79], [3.069, 3.768, 21.592], [0.541, 3.771, 21.788], [4.322, 7.271, 23.177], [2.564, 5.735, 14.981], [6.91, 9.022, 22.083], [1.657, 2.022, 22.075], [7.149, 7.28, 17.976], [5.468, 2.022, 23.604], [1.837, 8.958, 19.922], [7.347, 3.836, 18.009], [9.632, 5.362, 19.239], [4.322, 0.27, 23.176], [9.574, 3.771, 23.182], [3.121, 3.904, 19.448], [2.331, 2.051, 19.892], [0.544, 7.271, 21.789], [5.795, 7.273, 21.792], [5.834, 5.44, 18.402], [4.322, 3.771, 23.176], [5.469, 5.521, 23.604], [-0.2, 9.727, 16.398], [6.216, 2.016, 18.052], [5.667, 9.136, 16.284], [6.909, 2.022, 22.082], [3.027, 2.019, 23.546], [3.029, 5.523, 23.547], [0.222, 5.52, 23.602], [9.574, 7.27, 23.182], [9.671, 9.136, 19.452], [8.567, 7.21, 19.368], [3.071, 7.267, 21.591], [5.292, 4.802, 16.493], [7.165, 8.999, 19.966], [8.319, 3.77, 21.599], [6.909, 5.522, 22.084], [5.468, 9.024, 23.604], [3.561, 3.868, 15.678], [2.039, 7.482, 17.666], [6.725, 6.509, 13.693], [5.805, 3.597, 11.853], [1.897, 0.042, 17.882], [3.779, 7.763, 15.864], [6.722, 2.166, 15.986], [3.014, 9.772, 15.153], [0.574, 5.428, 17.372], [9.75, 7.39, 17.608], [3.725, 7.096, 13.119], [4.675, 7.217, 17.962], [8.254, 8.542, 15.72], [8.762, 4.248, 15.623], [1.127, 6.756, 12.977], [9.583, 3.189, 15.85], [4.393, 5.569, 19.788], [3.654, 1.98, 16.145], [0.171, 3.21, 16.648], [7.506, 0.081, 14.538], [1.319, 0.98, 15.85], [4.914, 0.506, 14.899]]}, "run_times": ["melt and quench of 2 cells with the learned potential PET-MAD, 64 runs (164 atoms): 2,073 to 5,187 s each on 4 vCPUs (AMD EPYC, Intel Xeon).", "r²SCAN relaxation, 127 runs (164 atoms): 141 to 1,256 s each on 16 vCPUs (AMD EPYC, Intel Xeon).", "HSE06 single point, 4 runs (164 atoms): 614 to 1,033 s each on 16 vCPUs (Intel Xeon)."]}